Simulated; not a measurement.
{"formula": "CaPd5Sb3", "space_group": "Cmcm", "property": "relaxed structure and formation energy", "method": {"name": "r²SCAN", "program": "dft", "known_error": "On compounds other than oxides and halides in our tests, it missed measured formation enthalpies by 0.06 eV per atom and volumes by 1.6% on average. Its competing phases and elements may have used any of our builds. Put on one zero, their energies agreed within 0.13 meV per atom in nine of ten, but about one magnetic run in fifty ended in another state."}, "notes": ["The values with spin–orbit coupling rest on a further run, with no atom moved. All the others leave it out.", "The hull is built from a list of measured and predicted phases of these elements, in the same method. Most of those were relaxed by a learned potential and then loosely by DFT, which in a few left the potential's cell as it was.", "In our tests the cohesive energies of 22 transition metals missed by 0.4 eV per atom on average, and a compound carries its elements' errors in proportion.", "The states at the Fermi level are averaged over about 0.1 eV.", "A label such as Pd1 counts that element's sites, in the structure's order.", "The formation energy is relative to fcc Ca, fcc Pd (ferromagnetic in r²SCAN, unlike the real metal; the moments lower that metal by about 10 meV per Pd atom) and rhombohedral Sb.", "Our list of phases has no other structure of this formula, so none was compared."], "structure": {"cell": {"a": 4.091, "b": 14.085, "c": 13.117}, "sites": [["Ca", "4c", 0, 0.1078, 0.25], ["Pd", "4a", 0, 0, 0], ["Pd", "8f", 0, 0.1953, 0.5609], ["Pd", "8f", 0, 0.4489, 0.1447], ["Sb", "4c", 0, 0.8694, 0.25], ["Sb", "8f", 0, 0.3795, 0.5492]], "relaxed_in": "r²SCAN", "before_relaxation": {"source": "a calculated one from the Alexandria database", "space_group": "Cmcm", "cell": {"a": 4.115, "b": 14.252, "c": 13.168}, "sites": [["Ca", "4c", 0, 0.0994, 0.25], ["Pd", "4a", 0, 0, 0], ["Pd", "8f", 0, 0.1957, 0.559], ["Pd", "8f", 0, 0.4468, 0.1444], ["Sb", "4c", 0, 0.8662, 0.25], ["Sb", "8f", 0, 0.3798, 0.5507]]}}, "values": {"formation_energy_eV_per_atom": -0.586, "energy_above_hull_meV_per_atom": 58, "cohesive_energy_eV_per_atom": 3.94, "band_gap_eV": 0.0, "states_at_fermi_level_per_eV_per_atom": 0.4, "unenhanced_sommerfeld_coefficient_mJ_per_K2_per_mol_of_atoms": 0.93, "density_g_per_cm3": 8.24, "volume_Å3_per_atom": 20.99, "magnetic_order": "none", "formation_energy_with_spin_orbit_eV_per_atom": -0.58, "band_gap_with_spin_orbit_eV": 0.0, "states_at_fermi_level_with_spin_orbit_per_eV_per_atom": 0.4, "dimensions_of_bonding": 3, "is_polar": false, "nearest_neighbours_Å": {"Pd–Sb": 2.6, "Ca–Pd": 3.33}, "neighbours": {"Ca": "6 Pd (4 at 3.33 and 2 at 3.61 Å), 5 Sb (4 at 3.34 and 1 at 3.36 Å) and 2 Ca at 4.09 Å", "Pd1": "4 Sb at 2.73 Å, 6 Pd (2 at 2.86 and 4 at 2.88 Å) and 2 Ca at 3.61 Å", "Pd2": "4 Sb (1 at 2.60, 1 at 2.64 and 2 at 2.72 Å) and 5 Pd (1 at 2.86, 2 at 3.02 and 2 at 3.08 Å)", "Pd3": "4 Sb (2 at 2.71 and 2 at 2.72 Å), 5 Pd (1 at 2.76, 2 at 2.88 and 2 at 3.08 Å) and 2 Ca at 3.33 Å", "Sb1": "6 Pd (2 at 2.64 and 4 at 2.71 Å) and 1 Ca at 3.36 Å", "Sb2": "7 Pd (1 at 2.60, 4 at 2.72 and 2 at 2.73 Å) and 2 Ca at 3.34 Å"}, "shortest_distances_of_other_pairs_Å": {"Sb–Sb": 3.63}, "lowest_mixture_of_other_formulas": [{"formula": "CaPd3Sb2", "space_group": "C2/m", "share_of_atoms": 0.667, "formation_energy_eV_per_atom": -0.744, "structure_is_from": "Alexandria"}, {"formula": "Pd2Sb", "space_group": "Cmc2_1", "share_of_atoms": 0.333, "formation_energy_eV_per_atom": -0.446, "structure_is_from": "the Materials Project"}], "energy_above_that_mixture_meV_per_atom": 58}, "notes_on_the_results": {"notes": ["DFT reaches this structure both by itself and after a learned potential has taken the relaxation's first steps. No distortion of lower symmetry was looked for, except any that an order of spins or orbitals brings, so the crystal may be unstable against one.", "No lower state came from starting with parallel spins."]}, "run_times": {"relaxation_and_ground_state": ["The learned potential PET-MAD, first guess at the structure, which DFT may not use (18 atoms): 9 s on 4 vCPUs (AMD EPYC).", "r²SCAN single point, 3 runs (18 atoms): from 38 s (96 k-points, light settings) to 40 s (24 k-points, spin-polarised) on 4 vCPUs (Intel Xeon), summing to 1.9 min.", "r²SCAN single point, 3 runs (18 atoms): from 17 s (96 k-points, spin-polarised, light settings) to 22 s (240 k-points) on 16 vCPUs (Intel Xeon), summing to 57 s.", "r²SCAN relaxation, 3 runs (18 atoms): from 11 s (48 k-points, 3 steps) to 40 s (108 k-points, 6 steps) on 16 vCPUs (Intel Xeon), summing to 75 s.", "r²SCAN single point with band energies (18 atoms, 180 k-points, bands at 124 k-points): 70 s on 16 vCPUs (Intel Xeon).", "r²SCAN single point with density of states (18 atoms, 81 k-points, 648-point k-mesh for the density of states): 36 s on 16 vCPUs (Intel Xeon).", "r²SCAN+SOC single point with density of states (18 atoms, 81 k-points, 648-point k-mesh for the density of states): 1.7 min on 16 vCPUs (Intel Xeon).", "Together these used 99 vCPU-minutes."]}}